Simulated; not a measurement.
{"formula": "Ti3InO", "space_group": "Imma", "property": "plasma frequency and Fermi velocity", "method": {"name": "r²SCAN", "program": "The DFT code and BoltzTraP2 26.3.1", "known_error": "In our tests on 28 metals, its plasma frequencies missed the measured ones by 13% in the median and were mostly too high, most of all in the magnets Fe and FeSn, at 1.7 and 2.6 times the measured."}, "notes": ["BoltzTraP2 interpolated the bands from 598 irreducible k-points. The sums over the Fermi surface are at 300 K, without spin–orbit coupling, averaged over magnetic domains. The plasma frequency is Drude's, unscreened. All electrons are taken to have one mean free path λ, which isn't calculated. Correlations that make electrons heavier are left out.", "These are the figures of the magnetic order that is given, and can change much with that order.", "The remaining notes are on the crystal's structure and ground state.", "r²SCAN can give a metal moments that are too large, or that the real one lacks, and can choose the wrong order."], "caution": "The crystal's structure or ground state is in some doubt; see the notes after the results.", "structure": {"cell": {"a": 4.026, "b": 4.236, "c": 17.56}, "sites": [["Ti", "4e", 0, 0.25, 0.0626], ["Ti", "4e", 0, 0.25, 0.3021], ["Ti", "4e", 0, 0.25, 0.8086], ["In", "4e", 0, 0.25, 0.567], ["O", "4e", 0, 0.25, 0.1818]], "relaxed_in": "r²SCAN", "starting_structure": "a calculated one from the Alexandria database"}, "values": {"plasma_frequency_eV": 1.76, "rms_fermi_velocity_1e5_m_per_s": 2.24, "resistivity_times_mean_free_path_1e-16_ohm_m2": 38.2, "lowest_plasma_frequency_eV": 1.04, "highest_plasma_frequency_eV": 2.44, "resistivity_times_mean_free_path_along_best_axis_1e-16_ohm_m2": 23.2, "resistivity_times_mean_free_path_along_worst_axis_1e-16_ohm_m2": 86.1}, "ground_state": {"method": "r²SCAN", "program": "dft", "energy_above_hull_meV_per_atom": 35, "magnetic_order": "antiferromagnetic"}, "notes_on_the_results": {"notes": ["The plasma frequency is 2.44 eV along a, 1.52 along b and 1.04 along c, with a root mean square of 1.76. On their own k-mesh, these sums have 0.36 states per eV and atom at the Fermi level.", "The resistivity times λ is 23.2 × 10⁻¹⁶ Ω m² along a, 41.9 along b and 86.1 along c, with a harmonic mean of 38.2.", "The remaining notes are on the crystal's structure and ground state.", "Another structure of this formula, one from OQMD in space group Cmcm, lies 9 meV per atom below the crystal.", "In its magnetic order, a distortion strains the crystal by up to 0.5% and shifts atoms by up to 0.02 Å, which is averaged out in the structure that is given."]}, "run_times": {"this_property": ["r²SCAN single point with band energies, 5 runs (20 atoms, 288 k-points, spin-polarised): from 47 s (bands at 82 k-points) to 2.2 min (bands at 598 k-points) on 16 vCPUs (AMD EPYC), summing to 6.8 min.", "BoltzTraP2, band interpolation and Boltzmann transport, 3 runs (20 atoms): from 5 s (18 bands, 82 irreducible k-points) to 8 s (20 bands, 598 irreducible k-points) on 4 vCPUs (AMD EPYC), summing to 18 s.", "Together these used 1.8 vCPU-hours."]}}